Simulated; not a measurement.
{"formula": "Sc4PdAu3", "space_group": "Pmmm", "property": "Bader charges", "method": {"name": "r²SCAN, with Bader's analysis of the density", "program": "our DFT code", "known_error": "In our tests on over 100 crystals, our DFT code's and VASP's mean charges of an element differed by 0.01 e in the median, and by about 0.3 e at most, in perchlorates, where our DFT code's match a calculation with all the electrons."}, "notes": ["Sites are numbered by element in the order of the structure's list, and are given only where an element's atoms differ by 0.05 e or more.", "A Bader charge is not an oxidation state: in a salt it's usually smaller, and in an alloy it also counts how the atoms share the space.", "Our own script averages the atoms' charges, and gives any maximum of the density on a bond between two like atoms of a non-metal or metalloid to those atoms.", "Electrons between the atoms, as in an electride, count as an atom's unless the density has a maximum there.", "The values leave out spin–orbit coupling."], "values": {"mean_charges_e": {"Sc": 1.65, "Pd": -1.54, "Au": -1.68}, "charges_of_unlike_sites_e": {"Au1": -1.64, "Au2": -1.7}, "mean_basin_volumes_Å3": {"Sc": 11.0, "Pd": 25.4, "Au": 27.6}}, "structure": {"cell": {"a": 3.369, "b": 4.755, "c": 9.491}, "sites": [["Sc", "1a", 0, 0, 0], ["Sc", "1c", 0, 0, 0.5], ["Sc", "2r", 0, 0.5, 0.2446], ["Pd", "1f", 0.5, 0.5, 0], ["Au", "1h", 0.5, 0.5, 0.5], ["Au", "2s", 0.5, 0, 0.247]], "relaxed_in": "r²SCAN", "starting_structure": "a calculated one from the Alexandria database"}, "ground_state": {"method": "r²SCAN", "program": "our DFT code", "energy_above_hull_meV_per_atom": 7, "magnetic_order": "none"}, "run_times": {"this_property": ["Our DFT code, r²SCAN single point with Bader charges (8 atoms, 576 k-points): 30 s on 4 vCPUs (AMD EPYC)."]}}